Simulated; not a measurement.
{"formula": "Bi2Te2O5(TeO3)2", "space_group": "P2_1/c", "property": "orbital make-up of the electronic states", "method": {"name": "r²SCAN, with Löwdin's projections of the states", "program": "our DFT code", "known_error": "In our tests on 61 crystals, our DFT code and VASP agreed within 0.05 eV on a centre and 1 point on a share nine times in ten, but another choice of orbitals often changes a share by 10 to 60% of itself, and typically moves a centre by 0.1 eV, or by 0.3 for an early metal's d and 0.7 for a metal's p."}, "notes": ["Our DFT code projects the states on free atoms' orbitals, made orthogonal by Löwdin's method, and our own script averages over energy, so counts and shares are approximate.", "A shell's centre is the mean energy of the middle 80% of its filled states, over all its element's atoms, and its marks are the means around their 10% and 90% points. Its count includes its share of the bonds, so a formally empty shell has one too.", "What a shell has below the lowest energy that is counted, as in the 2s bands of N, O and F, is left out, so its count can be short.", "Energies are from the valence-band top, and states are counted down to −12 eV, or −17 for Bi 6s and Te 5s. A shell may have gaps between its marks, so its centre is a mean and needn't be a level. Weight in a distant band can pull a mark far out, and the centre too.", "The shares of the highest filled and the lowest empty state are means over any states that are degenerate with them. Those within 0.3 eV can differ, since a flatter band nearby can outweigh that state.", "The rest of the states lies in shells that aren't named, such as most elements' outer s, or in no orbital, as between the atoms.", "These states are calculated without spin–orbit coupling, which would split Bi 6p and Te 5p.", "The remaining notes are on the crystal's structure and ground state.", "Without spin–orbit coupling, the gap in r²SCAN of a compound of Pb, Bi or Po can be far wider than the real one, as it is in PbTe and Bi₂Te₃.", "With spin–orbit coupling a gap in r²SCAN is usually too narrow, so it needn't be nearer the real one than the gap without."], "caution": "The crystal's structure or ground state is in some doubt; see the notes after the results.", "values": {"filled_shells": {"Bi 6s": {"electrons_per_atom": 1.8, "centre_eV": -8.14, "lower_mark_eV": -10.6, "upper_mark_eV": -0.9}, "Bi 6p": {"electrons_per_atom": 1.3, "centre_eV": -3.9, "lower_mark_eV": -6.0, "upper_mark_eV": -1.6}, "Te 5s": {"electrons_per_atom": 1.4, "centre_eV": -8.1, "lower_mark_eV": -10.8, "upper_mark_eV": -0.8}, "Te 5p": {"electrons_per_atom": 1.9, "centre_eV": -4.21, "lower_mark_eV": -6.5, "upper_mark_eV": -1.1}, "O 2p": {"electrons_per_atom": 5.0, "centre_eV": -2.7, "lower_mark_eV": -6.4, "upper_mark_eV": -0.8}}, "shares_within_0.3_eV_of_the_valence_band_top_percent": {"O 2p": 70, "Te 5p": 11, "Te 5s": 11, "Bi 6s": 5, "Bi 6p": 1, "the rest": 3}, "shares_within_0.3_eV_of_the_conduction_band_bottom_percent": {"Te 5p": 52, "Bi 6p": 17, "O 2p": 13, "Te 5s": 1, "the rest": 17}, "shares_of_the_highest_filled_state_percent": {"O 2p": 69, "Te 5p": 12, "Te 5s": 12, "Bi 6s": 3, "Bi 6p": 1, "the rest": 3}, "shares_of_the_lowest_empty_state_percent": {"Te 5p": 55, "Bi 6p": 15, "O 2p": 13, "the rest": 17}}, "structure": {"cell": {"a": 7.019, "b": 8.015, "c": 19.64, "beta": 105.76}, "sites": [["Bi", "4e", 0.143, 0.1183, 0.0778], ["Bi", "4e", 0.347, 0.6106, 0.915], ["Te", "4e", 0.0351, 0.1643, 0.2542], ["Te", "4e", 0.1827, 0.6431, 0.0722], ["Te", "4e", 0.3395, 0.1197, 0.926], ["Te", "4e", 0.4874, 0.0846, 0.7424], ["O", "4e", 0.0571, 0.6762, 0.9702], ["O", "4e", 0.0637, 0.6466, 0.3444], ["O", "4e", 0.0991, 0.0717, 0.958], ["O", "4e", 0.2062, 0.5226, 0.7666], ["O", "4e", 0.2077, 0.154, 0.7493], ["O", "4e", 0.2439, 0.169, 0.3925], ["O", "4e", 0.321, 0.6544, 0.5836], ["O", "4e", 0.3673, 0.519, 0.0373], ["O", "4e", 0.3856, 0.6033, 0.1885], ["O", "4e", 0.4616, 0.1724, 0.0218], ["O", "4e", 0.4765, 0.224, 0.6649]], "relaxed_in": "r²SCAN", "starting_structure": "a measured one from the Crystallography Open Database"}, "ground_state": {"method": "r²SCAN", "program": "our DFT code", "energy_above_hull_meV_per_atom": 0, "magnetic_order": "none"}, "notes_on_the_results": {"notes": ["The remaining notes are on the crystal's structure and ground state.", "The ground state's band edges weren't searched for again with spin–orbit coupling, so its gap with that may be too wide."]}, "run_times": {"this_property": ["Our DFT code, r²SCAN single point with density of states (68 atoms, 36 k-points, 168-point k-mesh for the density of states): 4.8 min on 16 vCPUs (AMD EPYC)."]}}